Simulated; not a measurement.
{"series": "The resistance of grain boundaries in Mo (bcc): twist on (110)", "what_changes": "the twist angle. A member keeps its usual name, which may be another description of the same boundary.", "about": "These values are gathered from the members' own records, and the series may have further members that aren't given here. A pair of members is compared in the methods that have both. The methods disagree on it if two put it in opposite orders, each by more than any stated margin, and it's otherwise too close to tell if one is within that margin. Signs are counted likewise. A percentage is null where the mean size is within the margin. Agreement between methods doesn't show that they're right.", "quantities": [{"quantity": "the specific resistance at 300 K, in fΩ m²", "methods_and_checks": ["Landauer transmission from plane-wave DFT, in r²SCAN, PBEsol and LAK (the meta-GGA of Lebeda, Aschebrock and Kümmel), across one flat, ordered boundary that r²SCAN relaxed from potentials' proposals. The resistance leaves out the perfect crystals' ballistic one. This method missed its lab check. As a share of what measured polycrystals show for each boundary crossed, which is itself uncertain by up to twofold, the median resistance of clean coincidence boundaries was about 90% in Al, 20% in Cu and 20% in Ni. Against less certain measurements it was about 50% in Au and 80% in Mo. Aluminium's coherent twin resisted 9 times as much as in its one measurement, in each of two programs. Earlier studies by this method missed too, as real boundaries in bulk metals resisted more than the calculated ones."], "members": [{"member": "Σ9 (110) twist boundary, at 38.9°", "r²SCAN": 1.06, "PBEsol": 1.0, "LAK": 1.14}, {"member": "Σ11 (110) twist boundary, at 50.5°", "r²SCAN": 1.03, "PBEsol": 0.976, "LAK": 1.09}, {"member": "Σ3 (110) twist boundary, at 70.5°", "r²SCAN": 0.763, "PBEsol": 0.738, "LAK": 0.796}], "agreement": {"margin": 0.02, "all methods": {"on_each_member's_sign": {"agree": 3, "disagree": 0}, "on_each_pair's_order": {"agree": 3, "disagree": 0}}, "PBEsol against r²SCAN": {"on_each_member's_sign": {"agree": 3, "disagree": 0}, "on_each_pair's_order": {"agree": 3, "disagree": 0}, "mean_difference": -0.0463, "mean_absolute_difference_as_percent_of_the_mean_size": 4.9, "mean_absolute_difference_in_changes_between_members_as_percent_of_their_mean_size": 11.8}, "LAK against r²SCAN": {"on_each_member's_sign": {"agree": 3, "disagree": 0}, "on_each_pair's_order": {"agree": 3, "disagree": 0}, "mean_difference": 0.0577, "mean_absolute_difference_as_percent_of_the_mean_size": 6.1, "mean_absolute_difference_in_changes_between_members_as_percent_of_their_mean_size": 15.8}}}]}